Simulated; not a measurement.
{"material": "Pd₅Al₃ with Ag on 8 of 20 Pd sites", "family": "alloyed compounds of solder joints and wire bonds", "design": {"compound": "Pd5Al3", "pad_additive": "Ag", "pad_percent": 40, "solder_additive": "none", "solder_percent": 20}, "formula": "Pd3Ag2Al3", "started_from": "a structure of the plain compound from a list of calculated crystals, which a learned potential may have relaxed", "space_group_of_that_start": "Pbam", "method": "r²SCAN, at 0 K, with the cell and atoms relaxed and without spin–orbit coupling", "check_against_measurements": {"summary": "For plain compounds the change of volume passed its check against diffraction, where differences between two missed by 1.6 percentage points (root mean square, 106 crystals), or 2.1 for those of Fe and Co (19). So did an additive's effect on it in alloys without Fe or Co, missing by 0.8 in 10 series. The heat was compared with calorimetry on 52 crystals, and on 11 additions, whose effects it missed by 3.7 kJ for each mole of atoms, against a bar of 2.5, and the energy above rivals is unchecked.", "properties": {"change of volume": {"bar": "missed, with an error in an additive's effect of 1.01 percentage points in alloys with Fe or Co, the only ones that missed, against a bar of 1 and 1.7 for predicting no change", "least_change_taken_as_resolved": "2.2 percentage points"}, "heat of reaction": {"bar": "missed, with an error in a change of 11 kJ for each mole of atoms, against a bar of 8 and 27 for predicting no change", "least_change_taken_as_resolved": "11.1 kJ/mol of atoms"}}}, "warnings": "The compound is in the lowest of the ordered structures that were tried, which isn't always the one that is known, and it may form only when hot or under pressure. Most measured compounds of Cu, Ni, Fe and Co give out more heat than is calculated, so a positive heat needn't mean that one doesn't form. The rivals are the elements and a list of binary compounds, calculated in the same way, with no solid solutions or ternary compounds. Phonons aren't tested.", "volume_change_on_forming_from_the_solid_elements_percent": -5.53, "heat_of_formation_kJ_per_mole_of_atoms": -55.16, "energy_above_its_rivals_kJ_per_mole_of_atoms": 12.39, "rivals_lowest_mixture_by_shares_of_the_atoms": {"Ag": 0.25, "PdAl": 0.75}, "largest_move_of_an_atom_on_relaxing_angstrom": 0.18, "largest_strain_of_the_cells_shape_percent": 1.9, "passes_the_test_of_stability": false, "test_of_stability": "On relaxing, no atom moves by over 0.6 Å and the cell's shape strains by at most 12%. The crystal also lies at most 5 kJ for each mole of atoms above its rivals, or, if the compound without additives already lies above its own rivals, at most 5 kJ more than that.", "volume_cubic_angstrom_per_atom": 15.006, "density_g_per_cm3": 8.52, "structure_before_relaxing": {"cell_angstrom": [[5.4724, 0.0, 0.0], [0.0, 10.6882, 0.0], [0.0, 0.0, 4.1126]], "symbols": ["Al", "Al", "Al", "Al", "Al", "Al", "Pd", "Pd", "Pd", "Pd", "Pd", "Pd", "Ag", "Ag", "Ag", "Ag"], "fractional_positions": [[0.0, 0.0, 0.0], [0.5, 0.5, 0.0], [0.16252, 0.35785, 0.5], [0.83748, 0.64215, 0.5], [0.66252, 0.14215, 0.5], [0.33748, 0.85785, 0.5], [0.18613, 0.10633, 0.5], [0.81387, 0.89367, 0.5], [0.68613, 0.39367, 0.5], [0.31387, 0.60633, 0.5], [0.0, 0.5, 0.0], [0.5, 0.0, 0.0], [0.90132, 0.23264, 0.0], [0.09868, 0.76736, 0.0], [0.40132, 0.26736, 0.0], [0.59868, 0.73264, 0.0]]}, "structure_after_relaxing": {"cell_angstrom": [[5.391, -0.0, 0.0], [-0.0, 10.6376, 0.0], [0.0, 0.0, 4.1868]], "symbols": ["Al", "Al", "Al", "Al", "Al", "Al", "Pd", "Pd", "Pd", "Pd", "Pd", "Pd", "Ag", "Ag", "Ag", "Ag"], "fractional_positions": [[0.0, 0.0, 0.0], [0.5, 0.5, 0.0], [0.16102, 0.37451, 0.5], [0.83898, 0.62549, 0.5], [0.66102, 0.12549, 0.5], [0.33898, 0.87451, 0.5], [0.16772, 0.10936, 0.5], [0.83228, 0.89064, 0.5], [0.66772, 0.39064, 0.5], [0.33228, 0.60936, 0.5], [0.0, 0.5, 0.0], [0.5, 0.0, 0.0], [0.8965, 0.24263, 0.0], [0.1035, 0.75737, -0.0], [0.3965, 0.25737, -0.0], [0.6035, 0.74263, 0.0]]}, "additives_sites": "One ordered arrangement, the lowest that the learned potential PET-MAD found on relaxing candidates. It also gave the starting volume.", "unused_percentage": "Where the design's additive is \"none\", nothing is added, and the percentage beside it has no effect.", "run_times": ["search of arrangements with the learned potential PET-MAD (32 atoms): 188 s on 16 vCPUs (AMD EPYC).", "r²SCAN relaxation of the cell, 2 runs (16 atoms): 88 to 176 s each on 16 vCPUs (AMD EPYC, Intel Xeon).", "r²SCAN bands in the DFT code (16 atoms): 49 s on 16 vCPUs (Intel Xeon)."]}